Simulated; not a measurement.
{"formula": "K3HSe2O8", "space_group": "C2/c", "property": "band gap under pressure", "method": {"name": "r²SCAN, from cells of slightly less and more volume with the shape and atoms relaxed, at 0 K", "program": "dft", "known_error": "In our tests of r²SCAN on nine mostly stiff crystals without moments, the gap's dE/d ln V was on average 1.0 eV from the measured one and its dE/dP 7 meV per GPa, though a soft crystal's error per GPa can be many times that."}, "notes": ["The remaining notes are on the crystal's structure and ground state.", "The gap in r²SCAN is typically 20 to 30% too narrow, by our tests."], "caution": "Some of these results are doubtful; see the notes after them.", "structure": {"cell": {"a": 14.928, "b": 5.904, "c": 10.088, "beta": 103.78}, "sites": [["K", "4e", 0, 0.2391, 0.25], ["K", "8f", 0.1947, 0.2662, 0.6518], ["H", "4a", 0, 0, 0], ["Se", "8f", 0.1166, 0.2293, 0.9612], ["O", "8f", 0.0015, 0.1739, 0.9364], ["O", "8f", 0.1287, 0.4624, 0.8808], ["O", "8f", 0.155, 0.2506, 0.1267], ["O", "8f", 0.1592, 0.0082, 0.9001]], "relaxed_in": "r²SCAN", "starting_structure": "a measured one from the Crystallography Open Database"}, "values": {"gap_slope_with_pressure_meV_per_GPa": 38.7, "gap_slope_with_log_volume_eV": -1.0, "least_direct_gap_slope_with_log_volume_eV": -1.0, "hydrostatic_bulk_modulus_GPa": 25.8}, "ground_state": {"method": "r²SCAN", "program": "dft", "energy_above_hull_meV_per_atom": 0, "band_gap_eV": 4.65, "magnetic_order": "none"}, "notes_on_the_results": {"notes": ["With 2% less and more volume (steps of 0.02 in ln V), and the shape and atoms relaxed, the pressure changes by +0.55 and −0.48 GPa, which is a bulk modulus of 25.8 GPa. Each 1% of volume changes a by 0.36%, b by 0.43% and c by 0.26%, and the angles too.", "The r²SCAN gap changes by +20 meV when squeezed and by −20 meV when stretched, so dE/d ln V is −1.00 eV and dE/dP is 38.7 meV per GPa.", "The gap stays direct, so the least direct gap has nearly the same slope.", "A slope of under 1 eV in the volume is within the method's error, so even its sign is unsure."]}, "run_times": {"this_property": ["r²SCAN relaxation in a fixed cell, 7 runs (28 atoms, 108 k-points): from 19 s (2 steps) to 41 s (6 steps) on 16 vCPUs (AMD EPYC), summing to 3.7 min.", "r²SCAN single point with band energies, 3 runs (28 atoms, bands at 42 k-points): from 10 s to 14 s (both of those: 24 k-points) on 16 vCPUs (AMD EPYC), summing to 38 s.", "Together these used 69 vCPU-minutes."]}}